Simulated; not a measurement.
{"formula": "Cr2TaSe6", "space_group": "C2/m", "property": "electric field gradients and quadrupole couplings", "method": {"name": "r²SCAN+rVV10", "program": "dft", "known_error": "In our tests on 74 crystals, none a known magnet or with a U, 83 quadrupole couplings lay typically 10% from the measured ones, but small ones can be far off, and in four salts with nearly degenerate d orbitals Fe's Mössbauer splittings were mostly 1.6 to 3 times too large."}, "notes": ["The gradients are for atoms at rest. Vzz is the tensor's principal value of largest size. A coupling is the size of eQVzz/h, for the isotope's tabulated quadrupole moment Q (Stone, IAEA, INDC(NDS)-0833, 2021). A site's number counts its element's sites in the structure's order.", "Spin–orbit coupling is left out, which can move the gradients at and beside Ta. In our tests it moved some heavy elements' by next to nothing, and Bi's in Bi₂Se₃ by over half.", "The gradients are those of the magnetic state, whose order, uneven filling of the orbitals or slight distortion can give a site a gradient or an asymmetry that the structure's symmetry forbids. Where it makes a site's atoms differ, the largest is given. An NQR line leaves out the hyperfine field of that order, which would split it.", "The remaining notes are on the crystal's structure and ground state.", "Without a U, r²SCAN+rVV10 can turn an insulating sulfide or selenide with moments into a metal, as r²SCAN did GaV₄S₈ in our tests, though most such metals had no gap in HSE06 either.", "r²SCAN+rVV10 can give a metal moments that are too large, or that the real one lacks, and can choose the wrong order."], "caution": "Some of these results are doubtful; see the notes after them.", "values": {"sites": {"Cr": {"Vzz_1e21_V_per_m2": -1.54, "asymmetry": 0.76, "Vzz_axis": "at 54° to its shortest bond (to Se)", "isotope": "53Cr", "quadrupole_coupling_size_MHz": 5.58, "highest_NQR_line_MHz": 3.04}, "Ta": {"Vzz_1e21_V_per_m2": -15.0, "asymmetry": 0.56, "isotope": "181Ta", "quadrupole_coupling_size_MHz": 1147, "highest_NQR_line_MHz": 238}, "Se1": {"Vzz_1e21_V_per_m2": -7.93, "asymmetry": 0.01}, "Se2": {"Vzz_1e21_V_per_m2": -8.21, "asymmetry": 0.2}, "Se3": {"Vzz_1e21_V_per_m2": -5.48, "asymmetry": 0.58}}}, "structure": {"cell": {"a": 15.904, "b": 3.531, "c": 7.401, "beta": 107.54}, "sites": [["Cr", "4i", 0.3351, 0, 0.6712], ["Ta", "2a", 0, 0, 0], ["Se", "4i", 0.168, 0, 0.0879], ["Se", "4i", 0.1712, 0, 0.572], ["Se", "4i", 0.5015, 0, 0.747]], "relaxed_in": "r²SCAN+rVV10", "starting_structure": "a calculated one from the Alexandria database"}, "ground_state": {"method": "r²SCAN+rVV10", "program": "dft", "energy_above_hull_meV_per_atom": 26, "magnetic_order": "ferromagnetic", "kind_of_order_is_decided_in_this_method": false}, "notes_on_the_results": {"notes": ["By Löwdin's projections, Cr's d orbitals hold 4.82 electrons, and dxy + dx²−y² − (dxz + dyz)/2 − dz² is 0.00, with z along the axis of Vzz. These counts move charge from anions to cations, so they compare only between sites with like neighbours, and to about 0.03 electron. A positive imbalance makes Vzz more positive, but uneven p orbitals, which aren't counted, often outweigh it.", "At Ta, Se1, Se2 and Se3, a coarser mesh of k-points may change the gradient by up to a quarter, or by 0.04 × 10²¹ V/m² where it is small.", "The remaining notes are on the crystal's structure and ground state.", "The magnetic order is undecided, since the lowest states are too close to rank with confidence."]}, "run_times": {"this_property": ["r²SCAN+rVV10 single point with electric field gradients, 2 runs (9 atoms, spin-polarised): 66 s (972 k-points) and 2.4 min (2,112 k-points) on 16 vCPUs (AMD EPYC).", "r²SCAN+rVV10 single point (9 atoms, 640 k-points, spin-polarised): 70 s on 16 vCPUs (AMD EPYC).", "Together these used 75 vCPU-minutes."]}}